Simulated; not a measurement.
{"formula": "NiGaV3Se8", "space_group": "R3m", "property": "band gap and magnetic moments under pressure", "method": {"name": "r²SCAN, from cells of slightly less and more volume with the shape and atoms relaxed, at 0 K", "program": "dft", "known_error": "In our tests of r²SCAN on nine mostly stiff crystals without moments, the gap's dE/d ln V was on average 1.0 eV from the measured one and its dE/dP 7 meV per GPa, though a soft crystal's error per GPa can be many times that, and those tests say nothing of a magnet's slopes."}, "notes": ["The remaining notes are on the crystal's structure and ground state.", "r²SCAN's large moments can open a gap in a chalcogenide or pnictide of Fe, Co or Ni that is really a metal, as FeSe is, though a real gap may also be over twice as wide.", "r²SCAN can choose the wrong magnetic order, or give one to a crystal that really has none."], "caution": "Some of these results are doubtful; see the notes after them.", "structure": {"cell": {"a": 7.232, "c": 17.883}, "sites": [["Ni", "3a", 0, 0, 0], ["Ga", "3a", 0, 0, 0.3799], ["V", "9b", 0.1434, 0.8566, 0.8439], ["Se", "3a", 0, 0, 0.2439], ["Se", "3a", 0, 0, 0.7518], ["Se", "9b", 0.1521, 0.8479, 0.0923], ["Se", "9b", 0.1671, 0.8329, 0.5908]], "relaxed_in": "r²SCAN", "starting_structure": "a calculated one, made by putting other elements into a structure from the Materials Project or the Crystallography Open Database and relaxing it with the learned potential PET-OMat"}, "values": {"gap_slope_with_pressure_meV_per_GPa": -16.5, "gap_slope_with_log_volume_eV": 0.97, "least_direct_gap_slope_with_log_volume_eV": null, "log_moment_slope_with_log_volume": 0.56, "hydrostatic_bulk_modulus_GPa": 58.8}, "ground_state": {"method": "r²SCAN", "program": "dft", "energy_above_hull_meV_per_atom": 5, "band_gap_eV": 0.07, "magnetic_order": "antiferromagnetic", "kind_of_order_is_decided_in_this_method": false}, "notes_on_the_results": {"notes": ["With 1% less and more volume (steps of 0.01 in ln V), and the shape and atoms relaxed, in the same magnetic order, the pressure changes by +0.61 and −0.57 GPa, which is a bulk modulus of 58.8 GPa. Each 1% of volume changes a by 0.31% and c by 0.37%.", "The r²SCAN gap changes by −10 meV when squeezed and by +10 meV when stretched, so dE/d ln V is 0.97 eV and dE/dP is −16.5 meV per GPa.", "The least direct gap changes by −21 meV when squeezed and by +25 meV when stretched. Those make no single slope. The squeezed side alone gives a dE/d ln V of 2.07 eV and the stretched side 2.49, and neither counts as a result.", "The integral of the spin density's size, which is 0.62 μB per atom, changes by −0.55% when squeezed and by +0.56% when stretched, so d ln m/d ln V is 0.56.", "A slope of under 1 eV in the volume is within the method's error, so even its sign is unsure.", "The remaining notes are on the crystal's structure and ground state.", "The magnetic order is undecided, since the lowest states are too close to rank with confidence.", "The Ni ions lie on a symmetry axis and, by a rough count from the net moment, may have their d level partly filled, and no run started from a Jahn–Teller distortion that alternates from ion to ion. So r²SCAN could have missed a gap that needs such a distortion, or an order of the orbitals or charges."]}, "run_times": {"this_property": ["r²SCAN relaxation in a fixed cell, 5 runs (26 atoms, 196 k-points, spin-polarised): from 59 s (1 step) to 3.3 min (5 steps) on 16 vCPUs (AMD EPYC), summing to 10 min.", "r²SCAN single point with band energies, 3 runs (26 atoms, 196 k-points, bands at 70 k-points, spin-polarised): 1.8 to 2.6 min each on 16 vCPUs (AMD EPYC), summing to 6.6 min.", "Together these used 4.4 vCPU-hours."]}}